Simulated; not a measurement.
{"formula": "Ba2TiSe3S", "space_group": "Immm", "property": "band gap", "method": {"name": "HSE06, without phonons or spin–orbit coupling, but for the values that name the coupling", "program": "dft"}, "notes": ["The change that spin–orbit coupling makes to the gap is from HSE06 made self-consistent with it.", "In our tests on 16 gaps under 4 eV, HSE06 with the coupling was 0.2 eV narrower than measured on average, and it can be 1 eV narrower in an ionic crystal.", "Coordinates of k are in the reciprocal axes of the conventional cell."], "caution": "The crystal's structure or ground state is in some doubt; see the notes after the results.", "structure": {"cell": {"a": 4.757, "b": 4.969, "c": 16.338}, "sites": [["Ba", "4i", 0, 0, 0.3589], ["Ti", "2a", 0, 0, 0], ["Se", "2d", 0.5, 0, 0.5], ["Se", "4i", 0, 0, 0.1612], ["S", "2b", 0, 0.5, 0.5]], "relaxed_in": "r²SCAN+rVV10", "starting_structure": "a calculated one from the Alexandria database"}, "values": {"band_gap_eV": 0.43, "gap_type": "indirect", "valence_top_at": "zone-boundary point k = (0.5, 0.5, 0.5)", "conduction_bottom_at": "Γ", "least_direct_gap_eV": 0.49, "least_direct_gap_at": "Γ", "band_gap_with_spin_orbit_eV": 0.37, "gap_type_with_spin_orbit": "direct", "valence_top_with_spin_orbit_at": "Γ", "least_direct_gap_with_spin_orbit_eV": 0.37}, "ground_state": {"method": "r²SCAN+rVV10", "program": "dft", "energy_above_hull_meV_per_atom": 25, "band_gap_eV": 0.0, "magnetic_order": "none"}, "notes_on_the_results": {"notes": ["The remaining notes are on the crystal's structure and ground state.", "The ground state's bands, in r²SCAN+rVV10, touch or overlap only slightly, and that functional can close a real gap."], "on_the_method": {"known_error": "In our tests on 27 semiconductors to which it gave under 1 eV, HSE06 missed the measured gap by 0.2 eV on average."}}, "run_times": {"this_property": ["HSE06 single point with band energies, 4 runs (7 atoms): from 23 s (64 k-points, bands at 4 k-points) to 28 s (72 k-points, bands at 4 k-points) on 16 vCPUs (AMD EPYC), summing to 1.7 min.", "HSE06 single point, 2 runs (7 atoms): 33 s (72 k-points) and 48 s (64 k-points) on 16 vCPUs (AMD EPYC).", "r²SCAN+SOC single point with band energies (7 atoms, 147 k-points, with a search for the band edges over many further k-points): 18 s on 16 vCPUs (AMD EPYC).", "HSE06+SOC single point with band energies, 3 runs (7 atoms, 64 k-points): from 2.2 min (bands at 1 k-point) to 3.3 min (bands at 4 k-points) on 16 vCPUs (AMD EPYC), summing to 8.7 min.", "r²SCAN single point, 2 runs (7 atoms): 9 s (64 k-points) and 22 s (480 k-points) on 4 vCPUs (AMD EPYC).", "r²SCAN single point with band energies, 2 runs (7 atoms, 240 k-points): 14 s (bands at 627 k-points) and 21 s (bands at 221 k-points) on 16 vCPUs.", "r²SCAN single point with band energies (7 atoms, 240 k-points, bands at 9 k-points): 13 s on 4 vCPUs (AMD EPYC).", "Together these used 3.4 vCPU-hours."]}}